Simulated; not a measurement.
{"formula": "CaAu2Sb", "space_group": "Fm-3m", "property": "plasma frequency and Fermi velocity", "method": {"name": "r²SCAN", "program": "The DFT code and BoltzTraP2 26.3.1", "known_error": "In our tests on 28 metals, its plasma frequencies missed the measured ones by 13% in the median and were mostly too high, most of all in the magnets Fe and FeSn, at 1.7 and 2.6 times the measured."}, "notes": ["BoltzTraP2 interpolated the bands from 220 irreducible k-points. The sums over the Fermi surface are at 300 K, without spin–orbit coupling. The plasma frequency is Drude's, unscreened. All electrons are taken to have one mean free path λ, which isn't calculated. Correlations that make electrons heavier are left out."], "structure": {"cell": {"a": 7.054}, "sites": [["Ca", "4a", 0, 0, 0], ["Au", "8c", 0.25, 0.25, 0.25], ["Sb", "4b", 0.5, 0.5, 0.5]], "relaxed_in": "r²SCAN", "starting_structure": "a calculated one from the Alexandria database"}, "values": {"plasma_frequency_eV": 6.52, "rms_fermi_velocity_1e5_m_per_s": 8.7, "resistivity_times_mean_free_path_1e-16_ohm_m2": 11.0}, "ground_state": {"method": "r²SCAN", "program": "dft", "energy_above_hull_meV_per_atom": 160, "magnetic_order": "none"}, "notes_on_the_results": {"notes": ["On their own k-mesh, these sums have 0.47 states per eV and atom at the Fermi level."]}, "run_times": {"this_property": ["r²SCAN single point with band energies, 5 runs (4 atoms, 8×8×8 k-mesh): from 4 s (bands at 45 k-points) to 9 s (bands at 320 k-points) on 4 vCPUs, summing to 34 s.", "BoltzTraP2, band interpolation and Boltzmann transport, 3 runs (4 atoms, 3 bands): from 8 s (220 irreducible k-points) to 11 s (45 irreducible k-points) on 4 vCPUs (AMD EPYC), summing to 28 s.", "Together these used 4.1 vCPU-minutes."]}}